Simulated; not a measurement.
{"formula": "NiAuF", "space_group": "Pmn2_1", "property": "plasma frequency and Fermi velocity", "method": {"name": "r²SCAN", "program": "The DFT code and BoltzTraP2 26.3.1", "known_error": "In our tests on 28 metals, its plasma frequencies missed the measured ones by 13% in the median and were mostly too high, most of all in the magnets Fe and FeSn, at 1.7 and 2.6 times the measured."}, "notes": ["BoltzTraP2 interpolated the bands from 1704 irreducible k-points. The sums over the Fermi surface are at 300 K, without spin–orbit coupling. The plasma frequency is Drude's, unscreened. All electrons are taken to have one mean free path λ, which isn't calculated. Correlations that make electrons heavier are left out.", "These are the figures of the magnetic order that is given, and can change much with that order.", "The remaining notes are on the crystal's structure and ground state.", "Without a U, r²SCAN can turn an insulating oxide or halide with moments into a metal.", "r²SCAN can give a metal moments that are too large, or that the real one lacks, and can choose the wrong order."], "structure": {"cell": {"a": 2.846, "b": 6.611, "c": 4.603}, "sites": [["Ni", "2a", 0, 0.1862, 0], ["Au", "2a", 0, 0.5701, 0.1838], ["F", "2a", 0, 0.9452, 0.7409]], "relaxed_in": "r²SCAN", "starting_structure": "a calculated one from the Alexandria database"}, "values": {"plasma_frequency_eV": 2.49, "rms_fermi_velocity_1e5_m_per_s": 3.51, "resistivity_times_mean_free_path_1e-16_ohm_m2": 30.9, "lowest_plasma_frequency_eV": 0.78, "highest_plasma_frequency_eV": 3.62, "resistivity_times_mean_free_path_along_best_axis_1e-16_ohm_m2": 13.8, "resistivity_times_mean_free_path_along_worst_axis_1e-16_ohm_m2": 257}, "ground_state": {"method": "r²SCAN", "program": "dft", "energy_above_hull_meV_per_atom": 266, "magnetic_order": "antiferromagnetic"}, "notes_on_the_results": {"notes": ["The plasma frequency is 3.62 eV along a, 2.19 along c and 0.78 along b, with a root mean square of 2.49. On their own k-mesh, these sums have 0.28 states per eV and atom at the Fermi level.", "The resistivity times λ is 13.8 × 10⁻¹⁶ Ω m² along a, 48.3 along c and 257 along b, with a harmonic mean of 30.9."]}, "run_times": {"this_property": ["r²SCAN single point with band energies, 6 runs (6 atoms, 1,040 k-points, spin-polarised): from 27 s (bands at 320 k-points) to 38 s (bands at 852 k-points) on 16 vCPUs (AMD EPYC), summing to 3.4 min.", "BoltzTraP2, band interpolation and Boltzmann transport, 3 runs (6 atoms, 6 bands): from 3 s (234 irreducible k-points) to 13 s (1,704 irreducible k-points) on 4 vCPUs (Intel Xeon), summing to 20 s.", "Together these used 55 vCPU-minutes."]}}